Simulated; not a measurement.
{"formula": "Hf2TiS6", "space_group": "C2/m", "property": "lattice thermal conductivity", "of": {"temperature_K": 600}, "method": {"name": "the phonons' Boltzmann equation with three-phonon, four-phonon and isotope scattering, and wave-like tunnelling between branches, on forces from r²SCAN+rVV10", "program": "The DFT code, phono3py 4.13 and FourPhonon 1.3, with our own scripts for the force constants", "known_error": "In our tests near 300 K, some in PBEsol, crystals that were too anharmonic for this method or had imaginary modes came out at 0.3 to 4 times the measured value."}, "notes": ["Hf and Ti are ordered here on sites with like surroundings, over which a real sample may mix them at random. The conductivity is the ordered model's. Scattering by disorder is left out, so the disordered alloy's may be several times lower, above all where it mixes unlike masses.", "Wavevectors q are in the reciprocal axes of the conventional cell.", "The values leave out spin–orbit coupling."], "caution": "Some of these results are doubtful; see the notes after them.", "values": {"conductivity_W_per_m_K": null}, "structure": {"cell": {"a": 13.21, "b": 3.564, "c": 8.495, "beta": 105.65}, "sites": [["Hf", "4i", 0.3342, 0, 0.6719], ["Ti", "2a", 0, 0, 0], ["S", "4i", 0.0262, 0, 0.2949], ["S", "4i", 0.306, 0, 0.3623], ["S", "4i", 0.3689, 0, 0.9778]], "relaxed_in": "r²SCAN+rVV10", "starting_structure": "a calculated one from the Alexandria database"}, "ground_state": {"method": "r²SCAN+rVV10", "program": "dft", "energy_above_hull_meV_per_atom": 14, "magnetic_order": "none"}, "notes_on_the_results": {"notes": ["The conductivity isn't settled, since at 600 K the calculated widths of its phonons are on average 13.7% of their frequencies, and we trust this perturbation theory only up to 8%. The fitted force constants give no imaginary phonon.", "The solution itself came to 2.02 W/(m K), as a mean over directions. That and the figures below may be far off, and count as no values. In our tests, crystals that were too anharmonic mostly came out at 0.4 to 0.9 times their measured conductivities, but CuI at 4 times. The force constants were fitted to the forces in 158 randomly displaced supercells, with Born charges found by perturbation theory with r²SCAN.", "By direction, the solution came to 1.24 W/(m K) along a, 2.69 along b and 1.74 along c, and its principal values are 0.90, 2.48 and 2.69. The lowest lies 28° from a. Across weak bonds the value is the least sure: in three layered crystals, other random supercells moved it by 11 to 24%, and the ratio of the best direction to the worst by up to 37%.", "The heat capacity is 1.88 MJ/(m³ K). In displacements as large as classical thermal motion's, the cubic forces are 25% of the harmonic ones. The strongest bonds set that figure, which says little of a loosely held atom. Over all the modes, most of which carry little heat, the phonons' widths are on average 13.7% of their frequencies. Four-phonon collisions make 21% of the scattering of those that carry the heat.", "Half of the heat is carried by phonons below 35 cm⁻¹, and nine tenths below 121, in a spectrum that reaches 361. Half is carried by free paths of over 27 nm, in modes that hold 0.72% of the heat capacity. Half is carried by phonons that are faster than 2.6 km/s, and half by those that live longer than 12 ps. These medians follow whichever modes still carry the heat, so more scattering can raise them. Those figures are of the mean over directions. In the worst one, half of the heat is carried by modes that hold 0.12% of the heat capacity, and the carriers' velocities have a median component that way of 1.7 km/s, and their lifetimes a median of 26 ps. In the best, those are 1.1%, 2.2 km/s and 3.7 ps.", "By frequency, in steps of 20 cm⁻¹ from zero, the shares of the heat are 16, 43, 15, 5, 5, 5, 4 and 2%, with 4% above 160. By branch, counted from the lowest at each wavevector, the first 6 carry 29, 22, 24, 5, 2 and 7%, and the other 21 together 11%.", "These are the 8 modes with the largest shares of the heat on this mesh of 1,050 wavevectors, each with its number of equivalent wavevectors, its frequency, speed and lifetime, and their joint share: branch 3 at q = (1/5, 0, 0), ×2, 20 cm⁻¹, 5.1 km/s, 65 ps, 6.5%; branch 3 at q = (0, 0, 1/7), ×2, 29 cm⁻¹, 5.3 km/s, 24 ps, 2.9%; branch 2 at q = (1/5, 0, −1/7), ×2, 13 cm⁻¹, 3.3 km/s, 57 ps, 2.7%; branch 3 at q = (1/5, 0, −1/7), ×2, 18 cm⁻¹, 2.6 km/s, 66 ps, 1.8%; branch 1 at q = (1/5, 0, 0), ×2, 11 cm⁻¹, 2.3 km/s, 82 ps, 1.7%; branch 2 at q = (0, 1/15, 0), ×2, 21 cm⁻¹, 3.2 km/s, 27 ps, 1.4%; branch 3 at q = (2/5, 0, 0), ×2, 40 cm⁻¹, 4.9 km/s, 19 ps, 1.4%; branch 2 at q = (1/5, 0, 0), ×2, 14 cm⁻¹, 3.1 km/s, 36 ps, 1.3%. The modes nearest Γ also stand for the longer waves that the mesh misses, so their shares, and those of the lowest frequencies, depend on the mesh. The four-phonon rates are sampled at random, so the lifetime and share of a mode that is scattered mostly that way can be far off.", "It would be 31% higher without four-phonon scattering, the same with one isotope of each element, and 1% lower by relaxation times, which treat every collision as resisting the flow. Tunnelling between modes gives 16% of it, or 0.32 W/(m K), which is left out of the shares of the heat above. Our own correction for the longest sound waves, which phono3py's mesh samples poorly, gives 11% of the conductivity. In grains of 100 nm, whose walls scatter every phonon, it is 1.53 W/(m K), or 76% as much. That includes 0.32 W/(m K) of tunnelling, which was calculated again with the walls' scattering added to the modes' widths. Of the heat in those grains, tunnelling aside, half is carried below 42 cm⁻¹ and nine tenths below 134, and the lowest three branches carry 65%. With tunnelling, the conductivity within such a grain is 0.85 W/(m K) along a, 2.34 along b and 1.15 along c. Tunnelling isn't calculated again for the mean values without four-phonon scattering and with one isotope of each element, but is held at 0.32 W/(m K).", "By the fitted force constants, the lowest optical mode at Γ is 50 cm⁻¹, moving the atoms mostly along b, with 89% of its kinetic energy on Ti; and the lowest mode of the waves that double the cell, at q = (1, 0, 1/2), is 25 cm⁻¹, moving the atoms mostly along b, with 61% of its kinetic energy on Hf, 27% on S and 11% on Ti. Under 40 cm⁻¹ the fit can be off by tens of cm⁻¹, and can hide a weak instability. A mode can be low because its atoms are heavy, so these shares needn't show which atom is held most loosely.", "At 600 K its phonons are strongly damped. Heat then also shifts their frequencies, which is left out, and can change the value by a third or more.", "A separate calculation of its harmonic spectrum, by frozen waves, found no imaginary mode at its own wavevectors.", "The remaining notes are on the crystal's structure and ground state.", "At its size, the gap in r²SCAN+rVV10 is typically 20 to 40% too narrow, by our tests, and can be under half the real one."]}, "run_times": {"this_property": ["Drawing of randomly displaced supercells: 2 s on 4 vCPUs (AMD EPYC).", "r²SCAN+rVV10 single point, 132 runs: from 6 s (27 atoms, 12 k-points) to 29 s (45 atoms, 24 k-points) on 16 vCPUs, summing to 25 min.", "r²SCAN+rVV10 single point, 30 runs (27 atoms): from 14 s (2×2×2 k-mesh) to 23 s (10 k-points) on 4 vCPUs (AMD EPYC), summing to 9.3 min.", "r²SCAN DFPT permittivity and Born charges with their ground state (9 atoms, 225 k-points, further k-points of its own for the field's response): 39 s on 16 vCPUs (AMD EPYC).", "phono3py and FourPhonon, phonon Boltzmann transport with three-phonon scattering and randomly sampled four-phonon processes, after a fit of force constants to given forces (9 atoms, 1,050 three-phonon q-points): 6.4 min on 16 vCPUs (AMD EPYC).", "Together these used 9.2 vCPU-hours."]}}